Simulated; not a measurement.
{"formula": "NbNiRuRh", "space_group": "Pmmm", "property": "magnetic ground state among collinear orders", "method": {"name": "r²SCAN", "program": "dft", "known_error": "On metals of V to Ni other than oxides and halides in our tests, it told rightly whether a magnet has a net moment or is an antiferromagnet in 82 of 96, made strong magnets' net moments 14% too large on average, and gave moments to 13 of 22 that have no magnetic order. Its competing phases and elements may have used any of our builds. Put on one zero, their energies agreed within 0.13 meV per atom in nine of ten, but about one magnetic run in fifty ended in another state."}, "notes": ["The moments are spins alone, and a site's is that within a sphere whose radius is about 0.4 of its atom's shortest bond.", "The polarisation is averaged over about 0.1 eV.", "Moments that are too large can reverse the polarisation's sign, as they do in iron.", "In our tests r²SCAN made most magnetic metals' net moments too large, a few by over half. A weak moment can be several times too large, and even a large one may not be real."], "caution": "Some of these results are doubtful; see the notes after them.", "values": {"magnetic_order": "ferromagnetic", "kind_of_order_is_decided_in_this_method": false, "net_moment_μB_per_formula_unit": 0.24, "magnetisation_T": 0.05, "site_moments_μB": {"Ni": 0.14, "Ru": 0.07, "Rh": 0.08}, "spin_polarisation_at_fermi_level_percent": 16, "list_of_orders": [{"order": "no moments", "energy_meV_per_magnetic_atom": -0.2}, {"order": "parallel spins", "energy_meV_per_magnetic_atom": 0}]}, "structure": {"cell": {"a": 3.678, "b": 3.819, "c": 3.904}, "sites": [["Nb", "1a", 0, 0, 0], ["Ni", "1g", 0, 0.5, 0.5], ["Ru", "1f", 0.5, 0.5, 0], ["Rh", "1d", 0.5, 0, 0.5]], "relaxed_in": "r²SCAN", "starting_structure": "a calculated one from the Alexandria database"}, "ground_state": {"method": "r²SCAN", "program": "dft", "energy_above_hull_meV_per_atom": 14}, "notes_on_the_results": {"notes": ["By their coarse meshes of k-points, the list's energies can be several meV off.", "The magnetic order is undecided, since the lowest states are too close to rank with confidence. The values are for one of them. DFT often gives a metal weak moments that the real one lacks, so this one's may not be real.", "This is the lowest state found from six collinear starts. The list's distances and energies, per Ni or Ru or Rh atom, are from rougher runs with fewer k-points, on the structure relaxed from parallel spins. With the two compared states relaxed and with the full k-points, the best other state lies 0.2 meV per Ni or Ru or Rh atom higher."]}}